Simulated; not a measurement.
{"pair": "Ar–Ag", "atomic_numbers": [18, 47], "series": ["Short-range repulsion between Ar and another atom", "Short-range repulsion between Ag and another atom"], "about": "The energy of two neutral atoms as they're pushed together, over that of the separate atoms in the same method. It sets how an ion scatters and slows in plasma etching, sputtering and implantation. Each value is that of the lowest electronic state found with the nuclei at rest. A real collision can be too fast to stay in that state, and can eject electrons, and in a solid the neighbours change the last few eV.", "method": "All-electron calculations in PySCF, spin-unrestricted, with scalar relativity (spin-free X2C), Gaussian nuclei, density fitting and no spin–orbit coupling. The basis is Dyall's uncontracted all-electron triple-zeta one, to which we added even-tempered diffuse functions, and d and f functions in its gaps. It has no counterpoise correction. Of the functionals, r²SCAN is the main one, and only ωB97M-V has a term for dispersion.", "search": "At each distance r²SCAN searched the spins and the numbers of filled σ, π, δ and φ orbitals, in the like double-zeta basis, with real orbitals and the symmetry C2v. It moved one electron at a time, tried the neighbouring distances' configurations and orbitals, and tried opposite spins on the two atoms. The other methods ranked up to twelve of its configurations within 2 eV of its lowest, in that basis. Its own lowest few and each of theirs were then run in the triple-zeta basis, where each method gives its lowest. They all start from r²SCAN's orbitals, so they can miss a state that it puts higher or lacks, as where Hartree–Fock would part the two spins further, or slide into another of the same symmetry. No solution's stability was tested, so one may be a saddle point, and too high. For each free atom, up to eight within 2 eV were run in every method. A d-block atom was also run from every high-spin filling of its s and d orbitals, and of their hybrids. Under about 100 eV, Hartree–Fock then made a like search of its own for the pair, and gives the lower of its two results. MP2 and CCSD(T) weren't run on that search's states.", "correlated_methods": "CCSD(T) is unrestricted MP2 in the triple-zeta basis, plus the difference between CCSD(T) and MP2 in the double-zeta one, without its highest empty orbitals. For the pair it's the lowest over the configurations that are lowest in r²SCAN, ωB97M-V or MP2. A run with an amplitude over 0.6 has broken down, and isn't counted, for the pair or for an atom. CCSD(T) also needs the same Hartree–Fock determinant in both bases. So under 100 eV it isn't given where a jump in the difference between their MP2 correlation energies suggests otherwise, as at about 0.2% of points. MP2 and CCSD(T) correlate the outer 27 of the 65 electrons, and are given only at distances where a gap still lies between those and the rest. In MP2 tests of four heavy pairs that freeze shallow shells, that raised the repulsion by up to 4% at 20 to 110 eV, and by up to 16% at a few eV.", "formulas": "ZBL, Kr–C and Molière aren't calculations of this pair. They're the general screened Coulomb formulas that simulators of sputtering and implantation use, with the last two on Firsov's screening length, as in SDTrimSP's manual (Mutzke et al., report IPP 2019-02).", "numerical_checks": "A sample of 89 pairs was searched again, about twice as widely. Atoms with open d shells are the hardest to search, and there is one such atom in 39 of those pairs, and two in 14. Of the sample's 1845 distances, the second search was over 0.05 eV lower at 5 (at worst by 0.08 eV, for Mg–La at 2.2 Å, or 4% of its energy of 2.11 eV), and the first at 4 (at worst by 0.12 eV, for Br–Zr at 2 Å, or 7.1% of its energy of -1.67 eV). At 24 test geometries of 12 pairs, a much finer grid, exact integrals on the same density, and dropping fewer nearly dependent functions each moved r²SCAN's repulsion by at most 0.004 eV, and at most 0.7%.", "lab_check": "This sort of pair hasn't been checked against measurements, which we have only for pairs of noble gases. Pairs of noble gases missed our check against 26 curves of 14 pairs, which were fitted to the scattering of fast beams between 1954 and 1974, and mostly come from one review (Leonas, Sov. Phys. Usp. 15, 266 (1973)). At the middles of those curves, from 0.4 to 78 eV, r²SCAN's closest approach is off by a mean 5.4% (the mark was 5%, the signed mean is +3.7% and the worst 13%), CCSD(T)'s by 5.4% and the ZBL formula's by 9.7%. In its changes between pairs, of a mean 0.61 Å, r²SCAN is off by 21% (the mark was a third), with the right sign in 219 of the 222 over 0.1 Å.", "free_atoms_in_r²SCAN": {"Ar": {"spin": 0, "highest_filled_level_eV": -10.71}, "Ag": {"spin": 1, "highest_filled_level_eV": -4.94}}, "energies_eV": [{"distance_Å": 0.25, "r²SCAN": 8917.2, "LDA": 8895.5, "PBE0": 8913.4, "ωB97M-V": 8918.6, "Hartree–Fock": 8930.1, "ZBL": 8963.9, "Kr–C": 8805.7, "Molière": 8798.0}, {"distance_Å": 0.3, "r²SCAN": 5950.6, "LDA": 5931.2, "PBE0": 5947.7, "ωB97M-V": 5952.1, "Hartree–Fock": 5965.5, "MP2": 5959.4, "CCSD(T)": 5960.4, "ZBL": 5822.3, "Kr–C": 5758.0, "Molière": 5952.9}, {"distance_Å": 0.35, "r²SCAN": 4076.5, "LDA": 4062.1, "PBE0": 4074.3, "ωB97M-V": 4077.6, "Hartree–Fock": 4085.5, "MP2": 4082.4, "CCSD(T)": 4082.7, "ZBL": 3946.5, "Kr–C": 3920.5, "Molière": 4215.5}, {"distance_Å": 0.4, "r²SCAN": 2845.5, "LDA": 2833.4, "PBE0": 2843.9, "ωB97M-V": 2846.2, "Hartree–Fock": 2853.2, "MP2": 2848.8, "CCSD(T)": 2849.4, "ZBL": 2765.9, "Kr–C": 2753.1, "Molière": 3082.7}, {"distance_Å": 0.45, "r²SCAN": 2052.8, "LDA": 2042.3, "PBE0": 2051.7, "ωB97M-V": 2053.7, "Hartree–Fock": 2060.3, "MP2": 2055.5, "CCSD(T)": 2056.3, "ZBL": 1991.1, "Kr–C": 1981.6, "Molière": 2307.2}, {"distance_Å": 0.5, "r²SCAN": 1520.3, "LDA": 1510.9, "PBE0": 1519.2, "ωB97M-V": 1521.1, "Hartree–Fock": 1526.3, "MP2": 1522.6, "CCSD(T)": 1523.2, "ZBL": 1465.2, "Kr–C": 1455.9, "Molière": 1756.7}, {"distance_Å": 0.6, "r²SCAN": 887.8, "LDA": 880.5, "PBE0": 887.3, "ωB97M-V": 888.9, "Hartree–Fock": 893.7, "MP2": 890.0, "CCSD(T)": 890.6, "ZBL": 835.6, "Kr–C": 825.8, "Molière": 1055.9}, {"distance_Å": 0.7, "r²SCAN": 530.6, "LDA": 524.9, "PBE0": 530.2, "ωB97M-V": 531.4, "Hartree–Fock": 535.4, "MP2": 531.8, "CCSD(T)": 532.4, "ZBL": 502.0, "Kr–C": 493.3, "Molière": 656.1}, {"distance_Å": 0.8, "r²SCAN": 314.3, "LDA": 310.0, "PBE0": 314.1, "ωB97M-V": 315.0, "Hartree–Fock": 318.0, "MP2": 314.8, "CCSD(T)": 315.4, "ZBL": 313.5, "Kr–C": 306.3, "Molière": 417.0}, {"distance_Å": 0.9, "r²SCAN": 191.9, "LDA": 188.5, "PBE0": 191.9, "ωB97M-V": 192.6, "Hartree–Fock": 195.2, "MP2": 192.0, "CCSD(T)": 192.7, "ZBL": 201.8, "Kr–C": 195.9, "Molière": 269.4}, {"distance_Å": 1.0, "r²SCAN": 121.7, "LDA": 119.0, "PBE0": 121.8, "ωB97M-V": 122.5, "Hartree–Fock": 125.0, "MP2": 121.6, "CCSD(T)": 122.4, "ZBL": 133.1, "Kr–C": 128.2, "Molière": 176.3}, {"distance_Å": 1.1, "r²SCAN": 79.64, "LDA": 77.3, "PBE0": 79.82, "ωB97M-V": 80.38, "Hartree–Fock": 82.87, "MP2": 79.47, "CCSD(T)": 80.31, "ZBL": 89.6, "Kr–C": 85.29, "Molière": 116.5}, {"distance_Å": 1.2, "r²SCAN": 53.04, "LDA": 51.02, "PBE0": 53.25, "ωB97M-V": 53.75, "Hartree–Fock": 56.08, "MP2": 52.91, "CCSD(T)": 53.66, "ZBL": 61.45, "Kr–C": 57.53, "Molière": 77.66}, {"distance_Å": 1.3, "r²SCAN": 35.54, "LDA": 33.78, "PBE0": 35.75, "ωB97M-V": 36.19, "Hartree–Fock": 38.32, "MP2": 35.43, "CCSD(T)": 36.11, "ZBL": 42.85, "Kr–C": 39.22, "Molière": 52.13}, {"distance_Å": 1.4, "r²SCAN": 23.78, "LDA": 22.27, "PBE0": 24.0, "ωB97M-V": 24.37, "Hartree–Fock": 26.26, "MP2": 23.69, "CCSD(T)": 24.29, "ZBL": 30.33, "Kr–C": 26.96, "Molière": 35.2}, {"distance_Å": 1.5, "r²SCAN": 15.85, "LDA": 14.56, "PBE0": 16.08, "ωB97M-V": 16.38, "Hartree–Fock": 18.01, "MP2": 15.79, "CCSD(T)": 16.3, "ZBL": 21.77, "Kr–C": 18.66, "Molière": 23.89}, {"distance_Å": 1.6, "r²SCAN": 10.54, "LDA": 9.444, "PBE0": 10.77, "ωB97M-V": 10.99, "Hartree–Fock": 12.39, "MP2": 10.5, "CCSD(T)": 10.92, "ZBL": 15.83, "Kr–C": 12.99, "Molière": 16.29}, {"distance_Å": 1.8, "r²SCAN": 4.673, "LDA": 3.882, "PBE0": 4.883, "ωB97M-V": 4.982, "Hartree–Fock": 5.974, "MP2": 4.688, "CCSD(T)": 4.93, "ZBL": 8.661, "Kr–C": 6.378, "Molière": 7.655}, {"distance_Å": 2.0, "r²SCAN": 2.104, "LDA": 1.54, "PBE0": 2.292, "ωB97M-V": 2.315, "Hartree–Fock": 3.006, "MP2": 2.17, "CCSD(T)": 2.289, "ZBL": 4.927, "Kr–C": 3.176, "Molière": 3.643}, {"distance_Å": 2.2, "r²SCAN": 0.968, "LDA": 0.566, "PBE0": 1.129, "ωB97M-V": 1.113, "Hartree–Fock": 1.603, "MP2": 1.056, "CCSD(T)": 1.107, "ZBL": 2.894, "Kr–C": 1.599, "Molière": 1.751}, {"distance_Å": 2.4, "r²SCAN": 0.45, "LDA": 0.161, "PBE0": 0.583, "ωB97M-V": 0.549, "Hartree–Fock": 0.911, "MP2": 0.537, "CCSD(T)": 0.557, "ZBL": 1.743, "Kr–C": 0.812, "Molière": 0.849}, {"distance_Å": 2.6, "r²SCAN": 0.205, "LDA": -0.005, "PBE0": 0.311, "ωB97M-V": 0.272, "Hartree–Fock": 0.549, "MP2": 0.277, "CCSD(T)": 0.286, "ZBL": 1.07, "Kr–C": 0.415, "Molière": 0.414}, {"distance_Å": 2.8, "r²SCAN": 0.087, "LDA": -0.066, "PBE0": 0.169, "ωB97M-V": 0.131, "Hartree–Fock": 0.346, "MP2": 0.139, "CCSD(T)": 0.146, "ZBL": 0.667, "Kr–C": 0.214, "Molière": 0.203}, {"distance_Å": 3.0, "r²SCAN": 0.03, "LDA": -0.082, "PBE0": 0.092, "ωB97M-V": 0.058, "Hartree–Fock": 0.225, "MP2": 0.062, "CCSD(T)": 0.07, "ZBL": 0.421, "Kr–C": 0.11, "Molière": 0.1}], "closest_approach": {"about": "The turning point of a head-on collision with that energy in the centre-of-mass frame, by interpolating each method's energies.", "values": [{"energy_eV": 1, "distance_Å": {"r²SCAN": 2.192, "LDA": 2.089, "PBE0": 2.236, "ωB97M-V": 2.23, "Hartree–Fock": 2.366, "MP2": 2.216, "CCSD(T)": 2.229, "ZBL": 2.628, "Kr–C": 2.338, "Molière": 2.355}, "formulas'_errors_in_%_of_r²SCAN's_distance": {"ZBL": 19.9, "Kr–C": 6.7, "Molière": 7.4}, "of_the_methods_but_Hartree–Fock": {"spread_in_%_of_r²SCAN's_distance": 6.7, "against_ZBL": "all stop the atoms closer together"}}, {"energy_eV": 3, "distance_Å": {"r²SCAN": 1.91, "LDA": 1.857, "PBE0": 1.927, "ωB97M-V": 1.931, "Hartree–Fock": 2.001, "MP2": 1.914, "CCSD(T)": 1.928, "ZBL": 2.186, "Kr–C": 2.016, "Molière": 2.053}, "formulas'_errors_in_%_of_r²SCAN's_distance": {"ZBL": 14.4, "Kr–C": 5.6, "Molière": 7.4}, "of_the_methods_but_Hartree–Fock": {"spread_in_%_of_r²SCAN's_distance": 3.9, "against_ZBL": "all stop the atoms closer together"}}, {"energy_eV": 10, "distance_Å": {"r²SCAN": 1.613, "LDA": 1.587, "PBE0": 1.618, "ωB97M-V": 1.624, "Hartree–Fock": 1.658, "MP2": 1.612, "CCSD(T)": 1.622, "ZBL": 1.751, "Kr–C": 1.673, "Molière": 1.729}, "formulas'_errors_in_%_of_r²SCAN's_distance": {"ZBL": 8.6, "Kr–C": 3.7, "Molière": 7.2}, "of_the_methods_but_Hartree–Fock": {"spread_in_%_of_r²SCAN's_distance": 2.3, "against_ZBL": "all stop the atoms closer together"}}, {"energy_eV": 30, "distance_Å": {"r²SCAN": 1.342, "LDA": 1.329, "PBE0": 1.344, "ωB97M-V": 1.348, "Hartree–Fock": 1.365, "MP2": 1.341, "CCSD(T)": 1.347, "ZBL": 1.403, "Kr–C": 1.371, "Molière": 1.441}, "formulas'_errors_in_%_of_r²SCAN's_distance": {"ZBL": 4.5, "Kr–C": 2.2, "Molière": 7.4}, "of_the_methods_but_Hartree–Fock": {"spread_in_%_of_r²SCAN's_distance": 1.4, "against_ZBL": "all stop the atoms closer together"}}, {"energy_eV": 100, "distance_Å": {"r²SCAN": 1.046, "LDA": 1.04, "PBE0": 1.046, "ωB97M-V": 1.047, "Hartree–Fock": 1.054, "MP2": 1.045, "CCSD(T)": 1.047, "ZBL": 1.072, "Kr–C": 1.06, "Molière": 1.137}, "formulas'_errors_in_%_of_r²SCAN's_distance": {"ZBL": 2.5, "Kr–C": 1.4, "Molière": 8.8}, "of_the_methods_but_Hartree–Fock": {"spread_in_%_of_r²SCAN's_distance": 0.7, "against_ZBL": "all stop the atoms closer together"}}, {"energy_eV": 300, "distance_Å": {"r²SCAN": 0.809, "LDA": 0.806, "PBE0": 0.809, "ωB97M-V": 0.81, "Hartree–Fock": 0.812, "MP2": 0.809, "CCSD(T)": 0.81, "ZBL": 0.81, "Kr–C": 0.805, "Molière": 0.875}, "formulas'_errors_in_%_of_r²SCAN's_distance": {"ZBL": 0.1, "Kr–C": -0.6, "Molière": 8.1}, "of_the_methods_but_Hartree–Fock": {"spread_in_%_of_r²SCAN's_distance": 0.4, "against_ZBL": "they disagree on the sign"}}, {"energy_eV": 1000, "distance_Å": {"r²SCAN": 0.577, "LDA": 0.576, "PBE0": 0.577, "ωB97M-V": 0.577, "Hartree–Fock": 0.578, "MP2": 0.578, "CCSD(T)": 0.578, "ZBL": 0.567, "Kr–C": 0.565, "Molière": 0.611}, "formulas'_errors_in_%_of_r²SCAN's_distance": {"ZBL": -1.8, "Kr–C": -2.1, "Molière": 5.9}, "of_the_methods_but_Hartree–Fock": {"spread_in_%_of_r²SCAN's_distance": 0.4, "against_ZBL": "all stop the atoms farther apart"}}, {"energy_eV": 3000, "distance_Å": {"r²SCAN": 0.3923, "LDA": 0.3918, "PBE0": 0.3923, "ωB97M-V": 0.3924, "Hartree–Fock": 0.3927, "MP2": 0.3925, "CCSD(T)": 0.3925, "ZBL": 0.3882, "Kr–C": 0.3875, "Molière": 0.4045}, "formulas'_errors_in_%_of_r²SCAN's_distance": {"ZBL": -1.1, "Kr–C": -1.2, "Molière": 3.1}, "of_the_methods_but_Hartree–Fock": {"spread_in_%_of_r²SCAN's_distance": 0.2, "against_ZBL": "all stop the atoms farther apart"}}]}, "momentum_transfer_cross_section": {"about": "The classical scattering integral of 1 − cos θ over the impact area, at that energy in the centre-of-mass frame, by our own quadrature. A calculated curve counts only where it's positive, so the pair's attraction is left out. The nuclear stopping is the energy that the moving atom loses to one at rest, integrated over the impact area, and so is that area times half its loss in a head-on collision. It's for the elements' mean masses, and leaves out electronic stopping.", "values": [{"energy_eV": 100, "area_Å²": {"r²SCAN": 4.03, "LDA": 3.97, "PBE0": 4.03, "ωB97M-V": 4.04, "Hartree–Fock": 4.1, "MP2": 4.02, "CCSD(T)": 4.04, "ZBL": 4.26, "Kr–C": 4.15, "Molière": 4.71}, "formulas'_errors_in_%_of_r²SCAN's_area": {"ZBL": 5.7, "Kr–C": 3.1, "Molière": 17.0}, "nuclear_stopping": {"Ar on Ag": {"energy_in_the_laboratory_eV": 137, "eV_Å²": {"r²SCAN": 218.0, "ZBL": 230.0}}, "Ag on Ar": {"energy_in_the_laboratory_eV": 370, "eV_Å²": {"r²SCAN": 587.0, "ZBL": 621.0}}}}, {"energy_eV": 300, "area_Å²": {"r²SCAN": 2.45, "LDA": 2.43, "PBE0": 2.45, "ωB97M-V": 2.45, "Hartree–Fock": 2.47, "MP2": 2.45, "CCSD(T)": 2.45, "ZBL": 2.5, "Kr–C": 2.47, "Molière": 2.9}, "formulas'_errors_in_%_of_r²SCAN's_area": {"ZBL": 2.2, "Kr–C": 0.9, "Molière": 18.3}, "nuclear_stopping": {"Ar on Ag": {"energy_in_the_laboratory_eV": 411, "eV_Å²": {"r²SCAN": 397.0, "ZBL": 406.0}}, "Ag on Ar": {"energy_in_the_laboratory_eV": 1110, "eV_Å²": {"r²SCAN": 1070.0, "ZBL": 1100.0}}}}, {"energy_eV": 1000, "area_Å²": {"r²SCAN": 1.32, "LDA": 1.32, "PBE0": 1.32, "ωB97M-V": 1.32, "Hartree–Fock": 1.33, "MP2": 1.32, "CCSD(T)": 1.32, "ZBL": 1.28, "Kr–C": 1.27, "Molière": 1.5}, "formulas'_errors_in_%_of_r²SCAN's_area": {"ZBL": -3.2, "Kr–C": -4.0, "Molière": 13.7}, "nuclear_stopping": {"Ar on Ag": {"energy_in_the_laboratory_eV": 1370, "eV_Å²": {"r²SCAN": 715.0, "ZBL": 692.0}}, "Ag on Ar": {"energy_in_the_laboratory_eV": 3700, "eV_Å²": {"r²SCAN": 1930.0, "ZBL": 1870.0}}}}, {"energy_eV": 3000, "area_Å²": {"r²SCAN": 0.647, "LDA": 0.645, "PBE0": 0.647, "ωB97M-V": 0.648, "Hartree–Fock": 0.649, "MP2": 0.648, "CCSD(T)": 0.648, "ZBL": 0.63, "Kr–C": 0.627, "Molière": 0.712}, "formulas'_errors_in_%_of_r²SCAN's_area": {"ZBL": -2.8, "Kr–C": -3.1, "Molière": 10.0}, "nuclear_stopping": {"Ar on Ag": {"energy_in_the_laboratory_eV": 4111, "eV_Å²": {"r²SCAN": 1050.0, "ZBL": 1020.0}}, "Ag on Ar": {"energy_in_the_laboratory_eV": 11101, "eV_Å²": {"r²SCAN": 2830.0, "ZBL": 2760.0}}}}]}, "electronic_states": {"about": "In r²SCAN. The screening is the energy as a share of the bare nuclei's repulsion. The spin is the excess of electrons with one spin over those with the other, or 2S. Where S² is well over S(S + 1), the determinant mixes several spin states, and its spin needn't be the true ground state's. Other methods' spins are given where their lowest configuration's differs. A dipole is positive if the second atom's end is. The next configuration's energy is over the lowest's, and is given only where one that was run lies within 1 eV. It has to differ in its numbers of σ, π, δ or φ electrons, or of doubly filled orbitals.", "values": [{"distance_Å": 0.25, "screening": 0.183, "electrons": "25 σ, 28 π, 12 δ", "spin": 1, "S²": 0.76, "highest_filled_level_eV": -7.11, "dipole_D": 0.81, "next_configuration_eV": 0.16, "starts_tried": 8}, {"distance_Å": 0.3, "screening": 0.147, "electrons": "25 σ, 28 π, 12 δ", "spin": 1, "S²": 0.76, "highest_filled_level_eV": -7.03, "dipole_D": -0.37, "next_configuration_eV": 0.85, "starts_tried": 10}, {"distance_Å": 0.35, "screening": 0.117, "electrons": "27 σ, 28 π, 10 δ", "spin": 3, "S²": 3.76, "highest_filled_level_eV": -6.82, "dipole_D": -1.95, "starts_tried": 19}, {"distance_Å": 0.4, "screening": 0.0934, "electrons": "28 σ, 28 π, 9 δ", "spin": 1, "S²": 0.75, "highest_filled_level_eV": -4.56, "dipole_D": -3.7, "next_configuration_eV": 0.64, "starts_tried": 14}, {"distance_Å": 0.45, "screening": 0.0758, "electrons": "28 σ, 28 π, 9 δ", "spin": 1, "S²": 0.75, "highest_filled_level_eV": -1.25, "dipole_D": -3.8, "starts_tried": 11}, {"distance_Å": 0.5, "screening": 0.0624, "electrons": "28 σ, 29 π, 8 δ", "spin": 1, "S²": 0.76, "highest_filled_level_eV": -2.08, "dipole_D": -3.1, "next_configuration_eV": 0.54, "starts_tried": 8}, {"distance_Å": 0.6, "screening": 0.0437, "electrons": "28 σ, 29 π, 8 δ", "spin": 1, "S²": 0.76, "highest_filled_level_eV": -2.12, "dipole_D": -1.97, "next_configuration_eV": 0.29, "starts_tried": 7}, {"distance_Å": 0.7, "screening": 0.0305, "electrons": "29 σ, 28 π, 8 δ", "spin": 1, "S²": 0.75, "highest_filled_level_eV": -3.44, "dipole_D": -0.93, "starts_tried": 6}, {"distance_Å": 0.8, "screening": 0.0206, "electrons": "29 σ, 28 π, 8 δ", "spin": 1, "S²": 0.75, "highest_filled_level_eV": -3.46, "dipole_D": -0.09, "starts_tried": 6}, {"distance_Å": 0.9, "screening": 0.0142, "electrons": "29 σ, 28 π, 8 δ", "spin": 1, "S²": 0.75, "highest_filled_level_eV": -3.52, "dipole_D": -0.14, "starts_tried": 6}, {"distance_Å": 1.0, "screening": 0.00999, "electrons": "29 σ, 28 π, 8 δ", "spin": 1, "S²": 0.76, "highest_filled_level_eV": -3.57, "dipole_D": -0.32, "starts_tried": 6}, {"distance_Å": 1.1, "screening": 0.00719, "electrons": "29 σ, 28 π, 8 δ", "spin": 1, "S²": 0.75, "highest_filled_level_eV": -3.61, "dipole_D": -0.63, "starts_tried": 6}, {"distance_Å": 1.2, "screening": 0.00522, "electrons": "29 σ, 28 π, 8 δ", "spin": 1, "S²": 0.75, "highest_filled_level_eV": -3.64, "dipole_D": -1.03, "starts_tried": 6}, {"distance_Å": 1.3, "screening": 0.00379, "electrons": "29 σ, 28 π, 8 δ", "spin": 1, "S²": 0.75, "highest_filled_level_eV": -3.67, "dipole_D": -1.46, "starts_tried": 6}, {"distance_Å": 1.4, "screening": 0.00273, "electrons": "29 σ, 28 π, 8 δ", "spin": 1, "S²": 0.75, "highest_filled_level_eV": -3.69, "dipole_D": -1.86, "starts_tried": 6}, {"distance_Å": 1.5, "screening": 0.00195, "electrons": "29 σ, 28 π, 8 δ", "spin": 1, "S²": 0.75, "highest_filled_level_eV": -3.72, "dipole_D": -2.22, "starts_tried": 6}, {"distance_Å": 1.6, "screening": 0.00138, "electrons": "29 σ, 28 π, 8 δ", "spin": 1, "S²": 0.75, "highest_filled_level_eV": -3.74, "dipole_D": -2.5, "starts_tried": 6}, {"distance_Å": 1.8, "screening": 0.00069, "electrons": "29 σ, 28 π, 8 δ", "spin": 1, "S²": 0.75, "highest_filled_level_eV": -3.81, "dipole_D": -2.8, "starts_tried": 6}, {"distance_Å": 2.0, "screening": 0.000345, "electrons": "29 σ, 28 π, 8 δ", "spin": 1, "S²": 0.75, "highest_filled_level_eV": -3.93, "dipole_D": -2.78, "starts_tried": 6}, {"distance_Å": 2.2, "screening": 0.000175, "electrons": "29 σ, 28 π, 8 δ", "spin": 1, "S²": 0.75, "highest_filled_level_eV": -4.09, "dipole_D": -2.52, "starts_tried": 6}, {"distance_Å": 2.4, "screening": 8.86e-05, "electrons": "29 σ, 28 π, 8 δ", "spin": 1, "S²": 0.75, "highest_filled_level_eV": -4.26, "dipole_D": -2.12, "starts_tried": 6}, {"distance_Å": 2.6, "screening": 4.37e-05, "electrons": "29 σ, 28 π, 8 δ", "spin": 1, "S²": 0.75, "highest_filled_level_eV": -4.43, "dipole_D": -1.7, "starts_tried": 6}, {"distance_Å": 2.8, "screening": 1.99e-05, "electrons": "29 σ, 28 π, 8 δ", "spin": 1, "S²": 0.75, "highest_filled_level_eV": -4.57, "dipole_D": -1.31, "starts_tried": 6}, {"distance_Å": 3.0, "screening": 7.32e-06, "electrons": "29 σ, 28 π, 8 δ", "spin": 1, "S²": 0.75, "highest_filled_level_eV": -4.68, "dipole_D": -0.97, "starts_tried": 5}]}, "convergence_with_the_basis": [{"distance_Å": 0.4, "r²SCAN_eV": {"double_zeta": 2869.5, "triple_zeta": 2845.5, "quadruple_zeta": 2842.2}, "triple_over_quadruple_in_%": 0.1}, {"distance_Å": 0.8, "r²SCAN_eV": {"double_zeta": 319.7, "triple_zeta": 314.3, "quadruple_zeta": 313.5}, "triple_over_quadruple_in_%": 0.2}, {"distance_Å": 1.4, "r²SCAN_eV": {"double_zeta": 24.66, "triple_zeta": 23.78, "quadruple_zeta": 23.69}, "triple_over_quadruple_in_%": 0.4}, {"distance_Å": 2.0, "r²SCAN_eV": {"double_zeta": 2.181, "triple_zeta": 2.104, "quadruple_zeta": 2.091}, "triple_over_quadruple_in_%": 0.6}], "against_VASP": {"about": "How close VASP's PAW files can come. These are other runs than those above: r²SCAN without spin and with Fermi smearing of 0.3 eV, for the pair and its atoms, so that both codes treat spin and occupations alike. The values are free energies. VASP had its PBE-made files, a cubic box of 11 Å and the stated cutoff. Its error is against PySCF with all electrons, and includes those of its frozen cores, its overlapping spheres, its cutoff and its box, and that of PySCF's basis. The box's reached 3.5% in tests with Cs, at 3 eV. VASP's error is given as a percentage only where the all-electron repulsion is over 3 eV. A null is a run that didn't converge or finish, as VASP's may not where its spheres overlap far.", "values": [{"distance_Å": 0.9, "all_electrons_eV": 191.9, "VASP_eV": {"Ar and Ag at 400 eV": 162.0, "Ar and Ag_pv at 400 eV": 187.6, "Ar_GW and Ag_sv_GW at 900 eV": 190.0}, "error_in_%": {"Ar and Ag at 400 eV": -15.6, "Ar and Ag_pv at 400 eV": -2.2, "Ar_GW and Ag_sv_GW at 900 eV": -1.0}}, {"distance_Å": 1.0, "all_electrons_eV": 121.7, "VASP_eV": {"Ar and Ag at 400 eV": 116.1, "Ar and Ag_pv at 400 eV": 125.9, "Ar_GW and Ag_sv_GW at 900 eV": 123.1}, "error_in_%": {"Ar and Ag at 400 eV": -4.6, "Ar and Ag_pv at 400 eV": 3.5, "Ar_GW and Ag_sv_GW at 900 eV": 1.1}}, {"distance_Å": 1.1, "all_electrons_eV": 79.66, "VASP_eV": {"Ar and Ag at 400 eV": 82.42, "Ar and Ag_pv at 400 eV": 84.3, "Ar_GW and Ag_sv_GW at 900 eV": 82.04}, "error_in_%": {"Ar and Ag at 400 eV": 3.5, "Ar and Ag_pv at 400 eV": 5.8, "Ar_GW and Ag_sv_GW at 900 eV": 3.0}}, {"distance_Å": 1.2, "all_electrons_eV": 53.1, "VASP_eV": {"Ar and Ag at 400 eV": 56.64, "Ar and Ag_pv at 400 eV": 56.02, "Ar_GW and Ag_sv_GW at 900 eV": 55.38}, "error_in_%": {"Ar and Ag at 400 eV": 6.7, "Ar and Ag_pv at 400 eV": 5.5, "Ar_GW and Ag_sv_GW at 900 eV": 4.3}}, {"distance_Å": 1.3, "all_electrons_eV": 35.63, "VASP_eV": {"Ar and Ag at 400 eV": 37.71, "Ar and Ag_pv at 400 eV": 36.99, "Ar_GW and Ag_sv_GW at 900 eV": 37.13}, "error_in_%": {"Ar and Ag at 400 eV": 5.8, "Ar and Ag_pv at 400 eV": 3.8, "Ar_GW and Ag_sv_GW at 900 eV": 4.2}}, {"distance_Å": 1.4, "all_electrons_eV": 23.89, "VASP_eV": {"Ar and Ag at 400 eV": 24.72, "Ar and Ag_pv at 400 eV": 24.41, "Ar_GW and Ag_sv_GW at 900 eV": 24.67}, "error_in_%": {"Ar and Ag at 400 eV": 3.5, "Ar and Ag_pv at 400 eV": 2.2, "Ar_GW and Ag_sv_GW at 900 eV": 3.3}}, {"distance_Å": 1.5, "all_electrons_eV": 15.98, "VASP_eV": {"Ar and Ag at 400 eV": 16.21, "Ar and Ag_pv at 400 eV": 16.16, "Ar_GW and Ag_sv_GW at 900 eV": 16.32}, "error_in_%": {"Ar and Ag at 400 eV": 1.5, "Ar and Ag_pv at 400 eV": 1.1, "Ar_GW and Ag_sv_GW at 900 eV": 2.1}}, {"distance_Å": 1.6, "all_electrons_eV": 10.66, "VASP_eV": {"Ar and Ag at 400 eV": 10.7, "Ar and Ag_pv at 400 eV": 10.75, "Ar_GW and Ag_sv_GW at 900 eV": 10.79}, "error_in_%": {"Ar and Ag at 400 eV": 0.4, "Ar and Ag_pv at 400 eV": 0.8, "Ar_GW and Ag_sv_GW at 900 eV": 1.1}}, {"distance_Å": 1.8, "all_electrons_eV": 4.764, "VASP_eV": {"Ar and Ag at 400 eV": 4.758, "Ar and Ag_pv at 400 eV": 4.799, "Ar_GW and Ag_sv_GW at 900 eV": 4.766}, "error_in_%": {"Ar and Ag at 400 eV": -0.1, "Ar and Ag_pv at 400 eV": 0.7, "Ar_GW and Ag_sv_GW at 900 eV": 0.0}}, {"distance_Å": 2.0, "all_electrons_eV": 2.16, "VASP_eV": {"Ar and Ag at 400 eV": 2.152, "Ar and Ag_pv at 400 eV": 2.18, "Ar_GW and Ag_sv_GW at 900 eV": 2.15}}, {"distance_Å": 2.2, "all_electrons_eV": 0.995, "VASP_eV": {"Ar and Ag at 400 eV": 0.993, "Ar and Ag_pv at 400 eV": 1.006, "Ar_GW and Ag_sv_GW at 900 eV": 0.987}}]}, "run_times": ["a free atom's levels in PySCF, in r²SCAN and then Hartree–Fock, to choose its frozen core, 2 runs (1 atoms): 3 to 4 s each on 16 vCPUs (AMD EPYC).", "all-electron runs of a free atom in PySCF: a search of its configurations in r²SCAN, and then LDA, PBE0, ωB97M-V, Hartree–Fock, MP2 and CCSD(T), 2 runs (1 atoms): 6 to 135 s each on 16 vCPUs (AMD EPYC, Intel Xeon).", "all-electron runs of the pair at each distance in PySCF: a search of its configurations in r²SCAN, and then LDA, PBE0, ωB97M-V, Hartree–Fock, MP2 and CCSD(T) (2 atoms): 835 s on 32 vCPUs (AMD EPYC).", "a search of the pair's configurations, in all-electron Hartree–Fock in PySCF (2 atoms): 180 s on 16 vCPUs (AMD EPYC).", "all-electron runs of a free atom in PySCF, from each high-spin filling of its s and d orbitals: r²SCAN, LDA, PBE0, ωB97M-V, Hartree–Fock, MP2 and CCSD(T) (1 atoms): 34 s on 16 vCPUs (AMD EPYC).", "all-electron r²SCAN single points without spin in PySCF, of the pair and its atoms (2 atoms): 53 s on 16 vCPUs (AMD EPYC)."]}